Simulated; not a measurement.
{"formula": "RuAl4", "space_group": "Cm", "property": "relaxed structure and formation energy", "method": {"name": "r²SCAN", "program": "dft", "known_error": "On alloys and other crystals with few anions or none in our tests, it missed measured formation enthalpies by 0.05 eV per atom and volumes by 1.5% on average. Its competing phases and elements may have used any of our builds. Put on one zero, their energies agreed within 0.13 meV per atom in nine of ten, but about one magnetic run in fifty ended in another state."}, "notes": ["A learned potential took the relaxation's first steps, and DFT finished it. No distortion of lower symmetry was looked for, except any that an order of spins or orbitals brings, so the crystal may be unstable against one.", "The hull is built from a list of measured and predicted phases of these elements, in the same method. Most of those were relaxed by a learned potential and then loosely by DFT, which in a few left the potential's cell as it was.", "In our tests the cohesive energies of 22 transition metals missed by 0.4 eV per atom on average, and a compound carries its elements' errors in proportion.", "The states at the Fermi level are averaged over about 0.1 eV.", "A label such as Ru1 counts that element's sites, in the structure's order.", "The formation energy is relative to hcp Ru and fcc Al.", "Our list of phases has no other structure of this formula, so none was compared."], "structure": {"cell": {"a": 5.109, "b": 17.679, "c": 5.03, "beta": 100.52}, "sites": [["Ru", "2a", 0, 0, 0], ["Ru", "4b", 0.1458, 0.3574, 0.6659], ["Al", "2a", 0.493, 0, 0.8556], ["Al", "2a", 0.8385, 0, 0.4851], ["Al", "4b", 0.1543, 0.1195, 0.7792], ["Al", "4b", 0.2798, 0.228, 0.3994], ["Al", "4b", 0.3095, 0.3727, 0.1887], ["Al", "4b", 0.3295, 0.0739, 0.3202], ["Al", "4b", 0.4559, 0.2481, 0.9237]], "relaxed_in": "r²SCAN", "before_relaxation": {"source": "a guess, made by putting other elements into another crystal's structure, and relaxing or resizing it with learned potentials", "space_group": "Cm", "cell": {"a": 5.15, "b": 17.396, "c": 5.088, "beta": 101.59}, "sites": [["Ru", "2a", 0, 0, 0], ["Ru", "4b", 0.1598, 0.3613, 0.6757], ["Al", "2a", 0.4983, 0, 0.8599], ["Al", "2a", 0.8409, 0, 0.4939], ["Al", "4b", 0.1638, 0.1203, 0.778], ["Al", "4b", 0.3092, 0.232, 0.4158], ["Al", "4b", 0.317, 0.3736, 0.1926], ["Al", "4b", 0.3318, 0.0759, 0.3176], ["Al", "4b", 0.4681, 0.2475, 0.9394]]}}, "values": {"formation_energy_eV_per_atom": -0.437, "energy_above_hull_meV_per_atom": 47, "cohesive_energy_eV_per_atom": 4.57, "band_gap_eV": 0.0, "states_at_fermi_level_per_eV_per_atom": 0.33, "unenhanced_sommerfeld_coefficient_mJ_per_K2_per_mol_of_atoms": 0.78, "density_g_per_cm3": 4.66, "volume_Å3_per_atom": 14.89, "magnetic_order": "none", "dimensions_of_bonding": 3, "is_polar": true, "nearest_neighbours_Å": {"Ru–Al": 2.47, "Al–Al": 2.56}, "neighbours": {"Ru1": "10 Al at 2.48 to 2.75 Å", "Ru2": "11 Al at 2.47 to 2.91 Å", "Al1 and Al2": "4 Ru at 2.56 to 2.91 Å and 9 Al at 2.69 to 3.08 Å", "Al3": "3 Ru (1 at 2.58, 1 at 2.59 and 1 at 2.71 Å) and 9 Al at 2.70 to 3.17 Å", "Al4": "2 Ru at 2.58 and 2.80 Å and 9 Al at 2.65 to 3.02 Å", "Al5": "3 Ru (1 at 2.62, 1 at 2.69 and 1 at 2.70 Å) and 10 Al at 2.69 to 3.17 Å", "Al6": "2 Ru at 2.47 and 2.48 Å and 10 Al at 2.61 to 3.07 Å [distorted icosahedron]", "Al7": "9 Al at 2.56 to 2.95 Å and 2 Ru at 2.56 and 2.68 Å"}, "shortest_distances_of_other_pairs_Å": {"Ru–Ru": 3.37}, "lowest_mixture_of_other_formulas": [{"formula": "Ru4Al13", "space_group": "C2/m", "share_of_atoms": 0.618, "formation_energy_eV_per_atom": -0.57}, {"formula": "RuAl6", "space_group": "Cmcm", "share_of_atoms": 0.382, "formation_energy_eV_per_atom": -0.346, "structure_is_from": "the Materials Project"}], "energy_above_that_mixture_meV_per_atom": 47}, "notes_on_the_results": {"notes": ["No lower state came from starting with parallel or opposed spins."]}, "run_times": {"relaxation_and_ground_state": ["The learned potential PET-MAD, first guess at the structure, which DFT may not use (15 atoms): 16 s on 4 vCPUs (AMD EPYC).", "r²SCAN single point, 4 runs (15 atoms): from 15 s (48 k-points, spin-polarised) to 17 s (144 k-points, light settings) on 4 vCPUs (AMD EPYC), summing to 63 s.", "r²SCAN single point, 8 runs: from 11 s (15 atoms, 162 k-points, spin-polarised, light settings) to 19 s (30 atoms, 72 k-points, spin-polarised, light settings) on 16 vCPUs (AMD EPYC), summing to 2.0 min.", "r²SCAN relaxation (15 atoms, 216 k-points, 6 steps): 18 s on 16 vCPUs (AMD EPYC).", "r²SCAN single point with band energies (15 atoms, 216 k-points, bands at 346 k-points): 20 s on 16 vCPUs (AMD EPYC).", "Together these used 48 vCPU-minutes."]}}